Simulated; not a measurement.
{"material": "amorphous Si₈₀Al₂₀ oxynitride with 7% N", "family": "silicate, aluminate and oxynitride glasses", "design": {"Al": 20, "Mg": 0, "Sr": 0, "La": 0, "Y": 0, "Sc": 0, "Ta": 0, "Ti": 0, "nitrogen": 7}, "nominal_atomic_percent": {"Si": 28.21, "Al": 7.05, "O": 60.2, "N": 4.53}, "method": "A learned potential (a NEP fitted to r²SCAN) cooled 16 melts of about 398 atoms from 4021 K at 7 K/ps in LAMMPS. Anions were kept from pairing in the melts, and any percentage of N in the name is of the anions. The densities and neighbours are the potential's, at 300 K, over the 16 that stayed amorphous. The mean coordination counts the anions around a cation, which lie within 2.4 Å of Al and 2.1 Å of Si, or 0.1 Å more for nitrogen. The neighbours are counted in the same way. The rest are means over small cells, which the potential quenched faster. r²SCAN in the DFT code relaxed the atoms without spin, in a cell whose volume the potential had set, and HSE06 was run on the result. A gap lies between a cell's highest filled and lowest empty levels at Γ, so tail and defect states count. The formation energy is from the elements' crystals and O₂ and N₂ molecules, with no correction. The quench is many orders of magnitude faster than any real melt's, and the glass has no hydrogen or pores, so a deposited film may be denser or lighter. This composition may crystallise, unmix or lose nitrogen when it is really melted.", "check_against_measurements": {"summary": "This method's density was compared with 56 measurements on bulk silicate, aluminate and oxynitride glasses, of which 23 were new after the potential's last refit. It was 4% low on average and 11% low at worst, in the only glass with Ta, and a change between two glasses was off by 3.7% (root mean square). Only one glass had Ti, and every one with nitrogen also had Mg, Sr, Sc, Y or La. The number density is the same quantity over the known mean mass, so it has the same errors. No deposited film was compared, and nor was any gap, formation energy or coordination number.", "properties": {"density": {"bar": "met", "least_change_taken_as_resolved": "8%"}, "number density": {"bar": "met", "least_change_taken_as_resolved": "8%"}}}, "density_g_per_cm3": {"mean": 2.34, "standard_error": 0.013}, "atoms_per_nm3": {"mean": 70.147, "standard_error": 0.387}, "mean_coordination": {"mean": 4.015, "standard_error": 0.004}, "formation_energy_ev_per_atom": {"mean": -2.771, "standard_error": 0.012}, "r2scan_gap_ev": {"mean": 4.437, "standard_error": 0.116}, "hse06_gap_ev": {"mean": 5.418, "standard_error": 0.119}, "each_glass_density_g_per_cm3": [2.355, 2.443, 2.389, 2.306, 2.393, 2.348, 2.312, 2.343, 2.277, 2.244, 2.315, 2.366, 2.382, 2.353, 2.268, 2.354], "neighbours": {"Al": {"O": {"number": 3.717, "distance_angstrom": 1.798}, "N": {"number": 0.359, "distance_angstrom": 1.871}}, "Si": {"O": {"number": 3.605, "distance_angstrom": 1.63}, "N": {"number": 0.395, "distance_angstrom": 1.722}}}, "small_cells": {"asked": 6, "relaxed": 6, "with_hse06": 6, "whose_relaxation_ended_early": 0, "with_crystalline_order": 0}, "run_times": ["a learned potential's quench at 7 K/ps in LAMMPS, 4 melts to a run, 4 runs (397 to 400 atoms): 3,677 to 3,859 s each on 4 vCPUs (AMD EPYC).", "a learned potential's quench of 6 small cells in LAMMPS (82 atoms): 475 s on 4 vCPUs (AMD EPYC).", "r²SCAN relaxation, 6 runs (77 to 82 atoms): 20 to 56 s each on 16 vCPUs (AMD EPYC, Intel Xeon).", "r²SCAN single point, 6 runs (77 to 82 atoms): 6 to 14 s each on 16 vCPUs (AMD EPYC, Intel Xeon).", "HSE06 single point, 6 runs (77 to 82 atoms): 13 to 30 s each on 16 vCPUs (AMD EPYC, Intel Xeon)."]}